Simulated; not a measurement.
{"formula": "Mg3SeS2", "space_group": "Immm", "property": "point defect", "of": {"defect": "Cl on S's site"}, "method": {"name": "HSE06 supercell at one k-point, with the atoms held where r²SCAN left them after a search in PBEsol, and corrected for its size", "program": "VASP 6.6.1, with our DFT code for the band gap and the permittivities, and pydefect 0.10.1 for the correction", "known_error": "Twenty donors' levels were 0.13 eV from measured ones on average, but the eight deeper than 0.1 eV were 0.3 off and the worst 1.2."}, "notes": ["Charges from +1 to −1 were calculated, in a supercell of 54 atoms whose images lie 11.2 Å apart. There, at one mean-value k-point, away from Γ, VASP relaxed ten defect structures with PBEsol, and then, with r²SCAN, the best at each charge that the defect held. A relaxation stops, often at its first step in the second functional, once it is predicted to gain under 4 meV more in the first or 8 meV in the second, and that gain is counted. One that runs out of steps may have up to 50 meV left. The size correction (after Kumagai and Oba) uses a static permittivity of 15.5 to 17.0 by axis.", "Only the nearest neighbours are listed, so longer bonds may be left out.", "The remaining notes are on the crystal's structure and ground state.", "The gap in r²SCAN is typically 20 to 30% too narrow, by our tests."], "caution": "Some of these results are doubtful; see the notes after them.", "values": {"host_band_gap_eV": 3.22, "stable_charges": [1, 0], "further_charges_may_be_stable": true, "transition_levels": [{"charges": "+1/0", "above_valence_band_eV": 3.2, "below_conduction_band_eV": 0.02, "kind": "shallow donor"}]}, "structure": {"cell": {"a": 3.74, "b": 5.302, "c": 11.236}, "sites": [["Mg", "2a", 0, 0, 0], ["Mg", "4i", 0, 0, 0.3254], ["Se", "2d", 0.5, 0, 0.5], ["S", "4j", 0.5, 0, 0.1665]], "relaxed_in": "r²SCAN", "starting_structure": "a calculated one from the Alexandria database"}, "ground_state": {"method": "r²SCAN", "program": "our DFT code", "energy_above_hull_meV_per_atom": 15, "magnetic_order": "none"}, "notes_on_the_results": {"notes": ["VASP then ran HSE06 on two of the defect's structures and on the perfect cell, with the atoms held. Those are the states that were stable in r²SCAN or might become so, and the hybrid hasn't tested any other charge. The valence-band top is the perfect cell's highest level, moved by r²SCAN's step from its k-point to the true top, and the gap of 3.2 eV is HSE06's by our DFT code.", "As the Fermi level rises through the gap, the defect's charge goes from +1 to 0. (+1/0) is shallow: no deeper state of its electron was found, and a hydrogen-like model with a calculated band mass of 0.34 free-electron masses binds it by roughly 0.018 eV. No negative state was found to be stable in the gap.", "Counting from the valence-band top, the study from r²SCAN's energies, in the same gap, has (+1/0) shallow, about 0.018 eV from the conduction-band bottom by a hydrogen-like model.", "At a charge of +1, it has 6 Mg at 2.70 to 2.83 Å, where S had 6 Mg at 2.59 to 2.65 Å.", "In HSE06 some of the charge is in a band at a charge of 0, so that state is left out.", "At a charge of −1 the extra electrons spread widely from each of the search's usual starting structures that settled in PBEsol, whose conduction band lies too low. So four distorted starting structures were relaxed again at a k-point where that band lies 0.21 eV higher. None gave a settled structure with those electrons localised in the gap. A DX centre isn't ruled out.", "These further numbers aren't settled. A state at a charge of 0 isn't counted, since some of the charge is in a band. If it is counted, then by HSE06's own states, at +1 and 0, (+1/0) lies 0.48 eV inside the conduction band. The energy of so spread an electron depends on the cell. At its one k-point, the perfect crystal's lowest empty level lies 0.75 eV above the conduction-band bottom, and the electron gains up to 0.13 eV by exchange with itself.", "A shallow level's depth isn't the hybrid's own, since the model takes its mass and permittivity from the study in r²SCAN. HSE06 often makes so wide a gap too narrow, by a few tenths of an eV or, in the widest, by over 2 eV, so levels may lie further from one edge or both than is given, and one just inside the true gap may be missed."]}, "run_times": {"this_property": ["Our DFT code, r²SCAN single point (6 atoms, 72 k-points): 7 s on 4 vCPUs (AMD EPYC).", "Our DFT code, HSE06 single point with band energies (6 atoms, 72 k-points, bands at 1 k-point): 22 s on 16 vCPUs (AMD EPYC).", "Our DFT code, r²SCAN single point with band energies (6 atoms, 243 k-points, bands at 4 k-points): 10 s on 4 vCPUs (AMD EPYC).", "Our DFT code, r²SCAN DFPT Γ-point phonons, permittivity and Born charges with their ground state (6 atoms, 135 k-points, further k-points of its own for the field's response): 13 s on 16 vCPUs (AMD EPYC).", "pydefect, finite-size charge corrections, 10 runs: 2 to 3 s each on 4 vCPUs (Intel Xeon), summing to 25 s.", "Its runs, timed or not, include those on the perfect crystal, and the semilocal search for the defect's structures."]}}